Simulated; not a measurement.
{"formula": "CaFe2Sb2(PO4)6", "space_group": "R-3", "property": "band gap", "method": {"name": "HSE06, without phonons or spin–orbit coupling, but for the values that name the coupling", "program": "dft", "known_error": "In our tests on 44 magnetic insulators of 3d metals, HSE06 missed the measured gap, mostly an edge of absorption, by 0.7 eV on average, and was usually too wide."}, "notes": ["HSE06's band edges were sought on its k-mesh, at points where the ground state's bands lie at or near their edges, and where its own levels pointed to a narrower gap. So a place that symmetry doesn't fix is usually taken from those bands, and is only rough.", "Excitations within a partly filled d shell can absorb light far below this gap.", "That is with the moments along c, and is only an estimate, since a magnet's band edges may be other states in the two methods.", "Coordinates of k are in the reciprocal axes of the conventional cell.", "The remaining notes are on the crystal's structure and ground state.", "r²SCAN+U can choose the wrong magnetic order, or give one to a crystal that really has none."], "values": {"band_gap_eV": 4.43, "gap_type": "indirect, but nearly direct", "valence_top_at": "near k = (0.5, −0.2, 0.7)", "conduction_bottom_at": "zone-boundary point k = (0, 0.5, 1)", "least_direct_gap_eV": 4.45, "least_direct_gap_at": "zone-boundary point k = (0, 0.5, 1)", "band_gap_with_spin_orbit_eV": 4.42, "sizes_of_the_largest_moments_within_atomic_spheres_μB": {"Fe": 4.08}}, "structure": {"cell": {"a": 8.283, "c": 22.412}, "sites": [["Ca", "3a", 0, 0, 0], ["Fe", "6c", 0, 0, 0.147], ["Sb", "6c", 0, 0, 0.351], ["P", "18f", 0.0028, 0.2924, 0.7498], ["O", "18f", 0.0087, 0.8055, 0.1928], ["O", "18f", 0.0337, 0.1985, 0.0843], ["O", "18f", 0.0828, 0.2255, 0.6978], ["O", "18f", 0.0873, 0.2219, 0.4008]], "relaxed_in": "r²SCAN+U (U = 2.5 eV on Fe)", "starting_structure": "a calculated one from the Materials Project"}, "ground_state": {"method": "r²SCAN+U", "program": "dft", "energy_above_hull_meV_per_atom": 0, "band_gap_eV": 3.26, "band_gap_with_spin_orbit_eV": 3.24, "magnetic_order": "antiferromagnetic"}, "notes_on_the_results": {"notes": ["At their nearest, the two edges' k-points lie 0.28 Å⁻¹ apart.", "The gap with spin–orbit coupling is HSE06's, less the 0.01 eV that the coupling takes from the gap in r²SCAN+U on this structure."]}, "run_times": {"this_property": ["HSE06 single point with band energies (35 atoms, 16 k-points, bands at 3 k-points, spin-polarised): 2.3 min on 16 vCPUs (AMD EPYC)."]}}